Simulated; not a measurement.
{"series": "Mg on Li's site in different crystals", "what_changes": "the host, in order of its band gap", "about": "These values are gathered from the members' own records, and the series may have further members that aren't given here. A pair of members is compared in the methods that have both. The methods disagree on it if two put it in opposite orders, each by more than any stated margin, and it's otherwise too close to tell if one is within that margin. Signs are counted likewise. A percentage is null where the mean size is within the margin. Agreement between methods doesn't show that they're right.", "quantities": [{"quantity": "the donor level, at which it stops being positive, in eV below the conduction-band bottom", "methods_and_checks": ["Each member is one guest atom in a supercell at one k-point, corrected for the cell's size, and usually by a larger cell in r²SCAN, which in narrow gaps has four. With VASP its structures were searched for in PBEsol and relaxed in r²SCAN, with rVV10 where that is named. The hybrids HSE06 and DD-RSH-CAM, in our DFT code, start mainly from those and from each other's, and r²SCAN's levels are set against HSE06's band edges, so the three aren't independent. Spin–orbit coupling is left out. Where an element has several sites, members may be on different ones. A value that isn't settled is left out, and the members' own records have further doubts. On 104 measured levels r²SCAN was 14% of the gap off on average, which passed our mark. It missed on 3d metals on a site and in Ge. On 105 measured levels HSE06 was 13% of the gap off on average, which passed our mark. It missed on 3d metals on a site, on interstitials and in Ge. On 98 measured levels DD-RSH-CAM was 16% of the gap off on average, which passed our mark. It missed on 3d metals on a site, on interstitials, in Ge, on single acceptors, on interstitial hydrogen and on 3d metals. The tests of the method as it's run here weren't blind: the calculation, and our rules for which values count, were refined after results on those cases had been seen, though nothing was fitted to them. In earlier blind tests against measurement, all three passed our mark on hydrogen and missed it on single donors, and r²SCAN passed it on 3d metals and missed it on single acceptors. A level in the gap is never negative, so the tally of signs says nothing here."], "members": [{"member": "LiNbO3 (R3c)", "note": "It isn't settled in r²SCAN.", "HSE06": 0.41, "DD-RSH-CAM": 0.85}, {"member": "LiTaO3 (R3c)", "note": "It rests on a trapped carrier's orbital in r²SCAN. A spread carrier makes it less sure in HSE06.", "r²SCAN": 0.27, "HSE06": 0.18, "DD-RSH-CAM": 0.37}], "agreement": {"margin": 0.05, "all methods": {"on_each_member's_sign": {"agree": 2, "disagree": 0}, "on_each_pair's_order": {"agree": 1, "disagree": 0}}, "DD-RSH-CAM against HSE06": {"on_each_member's_sign": {"agree": 2, "disagree": 0}, "on_each_pair's_order": {"agree": 1, "disagree": 0}, "mean_difference": 0.315, "mean_absolute_difference_as_percent_of_the_mean_size": 106.8, "mean_absolute_difference_in_changes_between_members_as_percent_of_their_mean_size": 108.7}}}, {"quantity": "formation energy from the elements at 0 K, with the Fermi level in mid-gap, in eV", "methods_and_checks": ["The guest comes from its element at 0 K, and any atom that it replaces returns to its own, so no compound limits their chemical potentials. The Fermi level is in the middle of HSE06's gap, and each method has its own lowest charge there. The elements have r²SCAN's structures and magnetic orders in each method, but for weak moments and moves worth under 0.05 eV, and any change that r²SCAN found in a larger supercell is added in each. Unless it's noted otherwise, the r²SCAN and rev-vdW-DF2 values are VASP's, shifted by our DFT code's difference from it on single points in r²SCAN. The HSE06 value comes from the same code and supercells as its levels, with no dispersion forces. The rev-vdW-DF2 value comes from single points in VASP on r²SCAN's structures and spins, at each charge within 0.5 eV of the lowest in r²SCAN. HSE06's and rev-vdW-DF2's formation energies haven't been checked against measurements."], "members": [{"member": "LiNbO3 (R3c)", "r²SCAN": -2.11, "HSE06": -2.02, "rev-vdW-DF2": -1.9}, {"member": "LiTaO3 (R3c)", "r²SCAN": -1.8, "HSE06": -1.78, "rev-vdW-DF2": -1.64}], "agreement": {"margin": 0.1, "all methods": {"on_each_member's_sign": {"agree": 2, "disagree": 0}, "on_each_pair's_order": {"agree": 1, "disagree": 0}}, "HSE06 against r²SCAN": {"on_each_member's_sign": {"agree": 2, "disagree": 0}, "on_each_pair's_order": {"agree": 1, "disagree": 0}, "mean_difference": 0.055, "mean_absolute_difference_as_percent_of_the_mean_size": 2.8, "mean_absolute_difference_in_changes_between_members_as_percent_of_their_mean_size": 22.6}, "rev-vdW-DF2 against r²SCAN": {"on_each_member's_sign": {"agree": 2, "disagree": 0}, "on_each_pair's_order": {"agree": 1, "disagree": 0}, "mean_difference": 0.185, "mean_absolute_difference_as_percent_of_the_mean_size": 9.5, "mean_absolute_difference_in_changes_between_members_as_percent_of_their_mean_size": 16.1}}}]}